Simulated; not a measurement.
{"formula": "Cs3AlTi2O7", "space_group": "C2/c", "property": "spin–orbit splittings at the band edges", "method": {"name": "r²SCAN with spin–orbit coupling", "program": "dft", "known_error": "In our tests on 11 semiconductors with no atom heavier than tellurium, r²SCAN's split-off energies were typically 5% under the measured ones (in Carrier and Wei, arXiv:cond-mat/0403409), while its gaps are usually too narrow, and its spin splittings have had only one test against measurement (Sakano et al., arXiv:1205.3005)."}, "notes": ["The bands, and so the gap, were made self-consistent with spin–orbit coupling, with no atom moved.", "The crystal has an inversion, which with time reversal keeps every level twofold, so no band's spins are split.", "Coordinates of k are in the reciprocal axes of the conventional cell.", "The remaining notes are on the crystal's structure and ground state.", "In a wide-gap oxide of Ti, V, Nb, Ta, Mo or W, the gap in r²SCAN is typically 0 to 15% below the measured edge of absorption, by our tests."], "structure": {"cell": {"a": 9.968, "b": 17.187, "c": 7.949, "beta": 128.25}, "sites": [["Cs", "4e", 0, 0.2345, 0.25], ["Cs", "8f", 0.2263, 0.4441, 0.2561], ["Al", "4e", 0, 0.814, 0.25], ["Ti", "8f", 0.1734, 0.3483, 0.7634], ["O", "4e", 0, 0.6021, 0.25], ["O", "8f", 0.1196, 0.1262, 0.9789], ["O", "8f", 0.1374, 0.2428, 0.7305], ["O", "8f", 0.1669, 0.3821, 0.5531]], "relaxed_in": "r²SCAN", "starting_structure": "a guess, made by putting other elements into another crystal's structure, and relaxing or resizing it with learned potentials"}, "values": {"r²SCAN_gap_without_the_coupling_eV": 4.98, "r²SCAN_gap_with_the_coupling_eV": 4.98, "valence_top_at": "zone-boundary point k = (0.5, 0.5, 0)", "conduction_bottom_at": "Γ", "valence_spin_splitting_meV": 0, "valence_spin_splitting_coefficient_α_eV_Å": 0, "conduction_spin_splitting_meV": 0, "conduction_spin_splitting_coefficient_α_eV_Å": 0}, "ground_state": {"method": "r²SCAN", "program": "dft", "energy_above_hull_meV_per_atom": 0, "magnetic_order": "none"}, "notes_on_the_results": {"notes": ["Without the coupling, neither edge is a threefold level that lies clear of the other bands, so no split-off energy is given."]}, "run_times": {"this_property": ["r²SCAN+SOC single point with band energies (26 atoms, 3×3×3 k-mesh, with a search for the band edges over many further k-points): 33 s on 16 vCPUs (Intel Xeon)."]}}